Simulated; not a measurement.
{"title": "Cl* + H* → HCl(g), at neighbouring atoms of two dimers in one row (Si–Cl and Si–H) on otherwise H-covered Si(001)-2×1, with one Sn atom just under the site", "sort": "recombinative desorption", "process": "epitaxy on Si from the vapour, or its doping, pretreatment or contamination", "equation": "Cl* + H* → HCl(g)", "surface": "H-covered Si(001)-2×1, with one Sn atom just under the site: rows of dimers, eight to a cell. Each dangling bond bears H, except at the reacting site. The site is neighbouring atoms of two dimers in one row (Si and Si), of which the first bears Cl and the second H. In the equation, * marks a group on the surface.", "series": [{"series": "recombinative desorption, as a guest atom changes (reaction: Cl* + H* → HCl(g); crystal: Si; face: (001)-2×1; cover of the other sites: H; at neighbouring atoms of two dimers in one row (Si–Cl and Si–H))", "what_changes": "a guest atom", "here": "with one Sn atom just under the site"}, {"series": "recombinative desorption, as the reaction changes (crystal: Si; face: (001)-2×1; cover of the other sites: H; site: neighbouring atoms of two dimers in one row; a guest atom: with one Sn atom just under the site)", "what_changes": "the reaction", "here": "Cl* + H* → HCl(g), at neighbouring atoms of two dimers in one row (Si–Cl and Si–H)"}, {"series": "recombinative desorption, as the site changes (reaction: Cl* + H* → HCl(g); crystal: Si; face: (001)-2×1; cover of the other sites: H; a guest atom: with one Sn atom just under the site)", "what_changes": "the site", "here": "at neighbouring atoms of two dimers in one row (Si–Cl and Si–H)"}, {"series": "recombinative desorption, as the cover of the other sites changes (reaction: Cl* + H* → HCl(g); crystal: Si; face: (001)-2×1; a guest atom: with one Sn atom just under the site; at neighbouring atoms of two dimers in one row (Si–Cl and Si–H))", "what_changes": "the cover of the other sites", "here": "H"}], "method": {"slab": "The slab has 7 atomic layers, and was built at the bulk's r²SCAN+rVV10 lattice constants. Its lowest two layers are held, as is the underside's ending of H. The top's reconstruction and cover were chosen, and weren't tested against others. For this record DFT relaxed all but the 64 held atoms of the slab's 160 (SnSi₁₁₁H₄₇Cl), in a periodic cell of 15.37 by 15.37 Å at 90° (2.36 nm²) that is 25 Å high.", "dft": "Plane-wave PAW DFT in our DFT code, with a cutoff of 510 eV (around which the plane waves fade out), the single k-point (0.25, 0.25), Gaussian smearing of 0.02 eV and a dipole correction. Each gas is one molecule in a box, at the same cutoff. Structures were converged on r²SCAN+rVV10's own forces, to 0.03 eV/Å unless a doubt says otherwise, by our optimiser, in which a learned potential only chooses the next point. Each energy is then a single point with a search for lower electronic states, magnetic ones included. The values in HSE06-D3(BJ), rev-vdW-DF2 and RPBE are such single points on r²SCAN+rVV10's structures, and not those methods' own minima or saddles. RPBE has no dispersion term, so can put a state that dispersion binds, as it does a large adsorbed molecule, far too high.", "search": "Paths were searched with the potential PET-MAD (PET-MAD-S 1.6, learned from r²SCAN without spin), with D3(BJ) added. From 1 choice of reacting atoms it relaxed 95 poses with the bonds half made, tried to climb from 4 of them to saddles, and drove the bonds from 10 other starts, and found 9 paths, repeats included. 2 of the lowest paths were then tried in DFT. The record gives one that runs downhill from the gas if there is one, and otherwise the lowest, preferring those without side reactions. Each saddle has a negative curvature in DFT, and was followed down on both sides. A lower path, or another reaction altogether, may exist.", "zero_point_terms": "They are harmonic, from the vibrations of 11 atoms at and around the reacting bonds, with all the others held. Each is for r²SCAN+rVV10's own states, and needn't suit a method whose value is between others."}, "known_errors": ["This sort of step missed our check against measurements. Against 6 measured barriers to the desorption of H₂ from Si, Ge and diamond, and of HCl and HBr from Ge, with zero-point terms added and the lowest of our mechanisms for each, r²SCAN+rVV10 was off by 0.33 eV on average (15% of their mean size), and too high in 4. On the same structures the error was 0.34 eV (15%) in HSE06-D3(BJ), 0.43 eV (19%) in rev-vdW-DF2, 0.49 eV (21%) in RPBE. Of 8 differences over 0.3 eV between those cases, r²SCAN+rVV10 had the right sign in 8, and was off by 0.63 eV (39%) on average. Most of the references rest on desorption peaks with an assumed prefactor, and are uncertain by about 15%. The largest misses, on diamond, are each for one mechanism. ", "In 94 random steps of this kind, a second search with two to four times the tries found a path more than 0.1 eV lower, or one with no barrier, in 6, where barriers averaged 1.0 eV. Six slower ones hadn't ended, and neither search can find a mechanism that wasn't among its routes.", "On our structures, mostly of non-metals, VASP's single points repeated 133 of r²SCAN+rVV10's barriers to 0.008 eV on average (1% of their mean size), and 159 reaction energies to 0.012 eV (1%). A finer k-mesh moved such values by under 0.01 eV on average (under 1%), and by 0.17 eV at most.", "Energies are electronic ones, extrapolated to no smearing, with no zero-point, thermal or entropy terms and no spin–orbit coupling. They hold for this slab and coverage, and the slab's size wasn't varied for this case."], "doubts": ["Some of these results are doubtful; see the notes after them."], "reacting_bonds": {"site_and_mechanism": "the two groups join and leave", "bonds_to_form": ["Cl160–H159"], "bonds_to_break": ["Si15–H159"], "bonds_free_to_break_or_stay": ["Si11–Cl160"]}, "outcome": "One saddle was found on the path. The path's largest rise is from the surface before the step to the products apart.", "values": [{"quantity": "barrier", "definition": "The energy of the saddle less that of the surface before the step.", "eV": {"r²SCAN+rVV10": 2.98, "HSE06-D3(BJ)": 2.95, "rev-vdW-DF2": 2.72, "RPBE": 2.72}, "agreement": "The slab's 3 methods with dispersion span 0.26 eV, or 9% of r²SCAN+rVV10's value.", "zero_point_term_to_add_eV": {"r²SCAN+rVV10": -0.09}}, {"quantity": "reverse barrier", "definition": "The energy of the saddle less that of the path's end.", "eV": {"r²SCAN+rVV10": 0.09, "HSE06-D3(BJ)": 0.12, "rev-vdW-DF2": -0.08, "RPBE": -0.05}, "agreement": "The slab's 3 methods with dispersion disagree on the sign, and span 0.20 eV. RPBE, without dispersion, has the opposite sign to r²SCAN+rVV10.", "zero_point_term_to_add_eV": {"r²SCAN+rVV10": -0.03}}, {"quantity": "largest rise", "definition": "Each method's own largest rise from one state to a later one, between the reactants and the products, among the states that it calculated. In r²SCAN+rVV10 it's from the surface before the step to the products apart.", "eV": {"r²SCAN+rVV10": 3.14, "HSE06-D3(BJ)": 3.14, "rev-vdW-DF2": 3.08, "RPBE": 2.78}, "agreement": "The slab's 3 methods with dispersion span 0.06 eV, or 2% of r²SCAN+rVV10's value.", "zero_point_term_to_add_eV": {"r²SCAN+rVV10": -0.08}}, {"quantity": "reaction energy", "definition": "The energy of the products apart less that of the surface before the step. It's negative where the step releases energy. The surface after is the lowest of 3 relaxed forms.", "eV": {"r²SCAN+rVV10": 3.14, "HSE06-D3(BJ)": 3.14, "rev-vdW-DF2": 3.08, "RPBE": 2.74}, "agreement": "The slab's 3 methods with dispersion agree on the sign, and span 0.06 eV, or 2% of r²SCAN+rVV10's value. RPBE, without dispersion, has the same sign as r²SCAN+rVV10.", "zero_point_term_to_add_eV": {"r²SCAN+rVV10": -0.08}}, {"quantity": "reaction energy before anything leaves", "definition": "The energy of the path's end less that of the surface before the step.", "eV": {"r²SCAN+rVV10": 2.89, "HSE06-D3(BJ)": 2.83, "rev-vdW-DF2": 2.8, "RPBE": 2.78}, "agreement": "The slab's 3 methods with dispersion agree on the sign, and span 0.09 eV, or 3% of r²SCAN+rVV10's value. RPBE, without dispersion, has the same sign as r²SCAN+rVV10.", "zero_point_term_to_add_eV": {"r²SCAN+rVV10": -0.06}}, {"quantity": "desorption energy of what leaves", "definition": "The energy of the products apart less that of the path's end. It includes the surface's relaxation afterwards, and no barrier to it was searched for.", "eV": {"r²SCAN+rVV10": 0.26, "HSE06-D3(BJ)": 0.3, "rev-vdW-DF2": 0.28, "RPBE": -0.04}, "agreement": "The slab's 3 methods with dispersion agree on the sign, and span 0.04 eV, or 15% of r²SCAN+rVV10's value. RPBE, without dispersion, has the opposite sign to r²SCAN+rVV10.", "zero_point_term_to_add_eV": {"r²SCAN+rVV10": -0.02}}], "rate_constants": {"about": "log₁₀ of rates in s⁻¹ over one saddle at one site, by harmonic transition-state theory. Each takes its method's energies, and r²SCAN+rVV10's quantum vibrations of the atoms that the zero-point terms cover, with those under 50 cm⁻¹ raised to that. The spread is that of the methods with dispersion. It isn't the whole error, since tunnelling, other paths, anharmonic motion and the other atoms' entropy are left out. None is given where a barrier is too low for the theory, or from a molecule that the method binds by under 3kT. They haven't been checked against measurements, and aren't rates of growth or etching.", "tables": [{"of": "From the surface before the step over the saddle. The products lie above this saddle, so the whole step can be far slower.", "rates": [{"celsius": 400, "log10_per_second": {"r²SCAN+rVV10": -8.0, "HSE06-D3(BJ)": -7.7, "rev-vdW-DF2": -6.0, "RPBE": -6.0}, "spread_in_decades": 2.0}, {"celsius": 600, "log10_per_second": {"r²SCAN+rVV10": -2.9, "HSE06-D3(BJ)": -2.7, "rev-vdW-DF2": -1.4, "RPBE": -1.4}, "spread_in_decades": 1.5}, {"celsius": 800, "log10_per_second": {"r²SCAN+rVV10": 0.3, "HSE06-D3(BJ)": 0.4, "rev-vdW-DF2": 1.5, "RPBE": 1.5}, "spread_in_decades": 1.2}, {"celsius": 1000, "log10_per_second": {"r²SCAN+rVV10": 2.4, "HSE06-D3(BJ)": 2.6, "rev-vdW-DF2": 3.5, "RPBE": 3.5}, "spread_in_decades": 1.1}]}, {"of": "Backwards from the path's end over the saddle. The molecule can desorb instead, so this doesn't rank gases by how readily they react.", "rates": [{"celsius": 400, "log10_per_second": {"r²SCAN+rVV10": 11.9, "HSE06-D3(BJ)": 11.7, "rev-vdW-DF2": null, "RPBE": null}}, {"celsius": 600, "log10_per_second": {"r²SCAN+rVV10": 12.0, "HSE06-D3(BJ)": 11.8, "rev-vdW-DF2": null, "RPBE": null}}, {"celsius": 800, "log10_per_second": {"r²SCAN+rVV10": null, "HSE06-D3(BJ)": 11.9, "rev-vdW-DF2": null, "RPBE": null}}]}]}, "notes": ["Where two minima follow each other on the path, the saddle between them wasn't located. They can differ in conformation or in bonding."], "states": {"about": "All of these are r²SCAN+rVV10's, unless a key names another method. An atom's number is its place in the cell, and a bonded neighbour is any atom within about 1.3 times the sum of the covalent radii, which at a saddle can be a mere contact. Energies count from the surface before the step, with any arriving gas far away. An imaginary wavenumber is from DFT's curvature along a direction that the optimiser's model gave, so its size is a lower limit. Stiff vibrations are the harmonic ones above 1300 cm⁻¹, of the atoms around the reacting bonds alone. Bader's charges are left out where their basins were doubtful, and on a slab with covalent bonds between like atoms, where their signs can mislead. Löwdin's are on another scale, and are too positive by the electrons that their orbitals miss, as their mean shows. Atoms' moments are Hirshfeld's. A slab's gap and edges are those of the whole thin slab at its k-points, surface states and underside included, so they aren't the material's own. Those points omit Γ, so they can overstate even the slab's gap, and serve only to compare states. Where a molecule has no bound empty level, its LUMO is a state of its box. The dipole is the whole cell's, and is positive where its positive end is on top.", "in_order": [{"state": "the surface before the step", "is": "a minimum", "energy_eV": 0.0, "lengths_Å": {"Cl160–H159": 3.54, "Si15–H159": 1.49, "Si11–Cl160": 2.08}, "stiff_vibrations_per_cm": [2159, 2163, 2169], "bonded_neighbours_Å": {"Si11": "Cl160 2.08, Si27 2.34, Si12 2.40, Sn23 2.55", "Si15": "H159 1.49, Si31 2.34, Si27 2.34, Si16 2.41", "H159": "Si15 1.49", "Cl160": "Si11 2.08"}, "loewdin_charges_e": {"Si11": 0.33, "Si15": 0.15, "H159": -0.04, "Cl160": -0.24, "mean of all atoms": 0.04}, "gap_eV": {"r²SCAN+rVV10": 1.98, "HSE06-D3(BJ)": 2.43}, "band_edges_from_the_vacuum_eV": {"r²SCAN+rVV10": {"highest_filled": -5.46, "lowest_empty": -3.48}, "HSE06-D3(BJ)": {"highest_filled": -5.71, "lowest_empty": -3.28}}, "dipole_e_Å": 0.07}, {"state": "the path's start", "is": "a minimum", "energy_eV": 0.0, "lengths_Å": {"Cl160–H159": 3.54, "Si15–H159": 1.49, "Si11–Cl160": 2.08}}, {"state": "the saddle", "is": "a saddle", "energy_eV": 2.98, "lengths_Å": {"Cl160–H159": 1.37, "Si15–H159": 2.16, "Si11–Cl160": 3.4}, "angles_deg": {"Si15–H159–Cl160": 164, "Si11–Cl160–H159": 75}, "imaginary_wavenumber_per_cm": 150, "stiff_vibrations_per_cm": [1640, 2154, 2163], "bonded_neighbours_Å": {"Si11": "Si27 2.30, Si12 2.39, Sn23 2.53", "Si15": "Si27 2.34, Si31 2.34, Si16 2.42", "H159": "Cl160 1.37", "Cl160": "H159 1.37"}, "loewdin_charges_e": {"Si11": 0.1, "Si15": -0.09, "H159": 0.19, "Cl160": -0.24, "mean of all atoms": 0.04}, "moments_muB": {"cell": 0.0, "Si11": 0.32, "Si15": -0.23}, "gap_eV": {"r²SCAN+rVV10": 0.48, "HSE06-D3(BJ)": 0.7}, "dipole_e_Å": -0.03}, {"state": "intermediate 1", "is": "a minimum", "energy_eV": 2.89, "lengths_Å": {"Cl160–H159": 1.31, "Si15–H159": 2.41, "Si11–Cl160": 3.78}}, {"state": "the path's end", "is": "a minimum", "energy_eV": 2.89, "lengths_Å": {"Cl160–H159": 1.32, "Si15–H159": 3.53, "Si11–Cl160": 3.64}, "stiff_vibrations_per_cm": [2158, 2161, 2396], "bonded_neighbours_Å": {"Si11": "Si27 2.34, Si12 2.39, Sn23 2.54", "Si15": "Si27 2.32, Si31 2.32, Si16 2.40", "H159": "Cl160 1.32", "Cl160": "H159 1.32"}, "loewdin_charges_e": {"Si11": -0.04, "Si15": 0.05, "H159": 0.21, "Cl160": -0.2, "mean of all atoms": 0.04}, "moments_muB": {"cell": 0.0, "Si15": -0.55, "Si11": 0.47}, "gap_eV": {"r²SCAN+rVV10": 0.9, "HSE06-D3(BJ)": 1.2}, "dipole_e_Å": 0.05}, {"state": "the surface after the step", "is": "a minimum", "stiff_vibrations_per_cm": [2156, 2159], "bonded_neighbours_Å": {"Si11": "Si27 2.34, Si12 2.40, Sn23 2.54", "Si15": "Si31 2.32, Si27 2.32, Si16 2.40"}, "loewdin_charges_e": {"Si11": -0.01, "Si15": 0.03, "mean of all atoms": 0.04}, "moments_muB": {"cell": 0.0, "Si11": 0.58, "Si15": -0.57}, "gap_eV": {"r²SCAN+rVV10": 1.19, "HSE06-D3(BJ)": 1.5}, "band_edges_from_the_vacuum_eV": {"r²SCAN+rVV10": {"highest_filled": -5.11, "lowest_empty": -3.92}, "HSE06-D3(BJ)": {"highest_filled": -5.28, "lowest_empty": -3.79}}, "dipole_e_Å": 0.19}, {"state": "the leaving gas", "is": "a molecule of HCl", "lengths_Å": {"Cl160–H159": 1.28}, "stiff_vibrations_per_cm": [2975], "bonded_neighbours_Å": {"H159": "Cl160 1.28", "Cl160": "H159 1.28"}, "loewdin_charges_e": {"H159": 0.28, "Cl160": -0.19, "mean of all atoms": 0.05}, "homo_lumo_gap_eV": {"r²SCAN+rVV10": 7.77, "HSE06-D3(BJ)": 8.29}}]}, "structures": {"about": "Positions in Å of the reacting groups and the atoms that hold them, with the vacuum along +z. The slab is periodic in its plane, so two bonded atoms may be printed a cell apart. The minima and saddles are r²SCAN+rVV10's.", "the path's start": "Si11 8.50 7.88 15.14; Si12 10.90 7.72 15.02; Si15 8.43 11.56 14.99; Si16 10.83 11.54 14.99; Sn23 7.69 5.75 13.97; Si27 7.82 9.66 13.78; Si31 7.81 13.45 13.76; H159 7.88 11.56 16.38; Cl160 7.87 8.09 17.11", "the saddle": "Si11 8.53 7.88 14.93; Si12 10.92 7.73 15.00; Si15 8.38 11.57 15.07; Si16 10.80 11.55 15.00; Sn23 7.67 5.72 13.96; Si27 7.80 9.72 13.77; Si31 7.81 13.42 13.76; H159 7.32 10.47 16.59; Cl160 6.71 9.48 17.30", "the path's end": "Si11 8.52 7.86 15.10; Si12 10.91 7.72 15.02; Si15 8.45 11.57 14.92; Si16 10.85 11.55 14.98; Sn23 7.69 5.75 13.96; Si27 7.80 9.65 13.79; Si31 7.80 13.47 13.75; H159 7.02 8.84 16.65; Cl160 6.07 9.57 17.19"}, "notes_on_the_results": {"doubts": ["Another proposed path, which might be lower, came to nothing in DFT. The path has a hump, at which no saddle was found."]}, "run_times": ["relaxations with the learned potential PET-MAD and D3(BJ) (160 atoms): 27 s on 8 vCPUs (Intel Xeon).", "search for the step's paths with the learned potential PET-MAD and D3(BJ) (160 atoms): 4,003 s on 16 vCPUs (AMD EPYC).", "r²SCAN+rVV10 relaxation in our DFT code, with the learned potential PET-MAD choosing the steps, 5 runs (158 to 160 atoms): 74 to 253 s each on 16 vCPUs (AMD EPYC).", "r²SCAN+rVV10 single point in our DFT code, with a search for lower electronic states, 10 runs (158 to 160 atoms): 142 to 565 s each on 16 vCPUs (AMD EPYC, Intel Xeon).", "r²SCAN+rVV10 search for saddles and their ends in our DFT code, with the learned potential PET-MAD choosing the steps (160 atoms): 17,270 s on 16 vCPUs (AMD EPYC).", "r²SCAN+rVV10 relaxation of a molecule in our DFT code, with the learned potential PET-MAD choosing the steps (2 atoms): 10 s on 8 vCPUs (AMD EPYC).", "r²SCAN+rVV10 single point of a molecule in our DFT code, with a search for lower electronic states (2 atoms): 21 s on 8 vCPUs (Intel Xeon).", "rev-vdW-DF2 single point of a molecule in our DFT code, with a search for lower electronic states (2 atoms): 11 s on 8 vCPUs (AMD EPYC).", "RPBE single point of a molecule in our DFT code, with a search for lower electronic states (2 atoms): 5 s on 8 vCPUs (AMD EPYC).", "HSE06-D3(BJ) single point of a molecule in our DFT code, with a search for lower electronic states (2 atoms): 11 s on 8 vCPUs (AMD EPYC).", "rev-vdW-DF2 single point in our DFT code, with a search for lower electronic states (160 atoms): 68 s on 16 vCPUs (AMD EPYC).", "RPBE single point in our DFT code, with a search for lower electronic states (160 atoms): 85 s on 16 vCPUs (Intel Xeon).", "HSE06-D3(BJ) single point in our DFT code, with a search for lower electronic states (160 atoms): 21 s on one H200.", "rev-vdW-DF2 single points on 3 structures in our DFT code, with a search for lower electronic states (160 atoms): 360 s on 16 vCPUs (AMD EPYC).", "RPBE single points on 3 structures in our DFT code, with a search for lower electronic states (160 atoms): 578 s on 16 vCPUs (AMD EPYC).", "HSE06-D3(BJ) single points on 3 structures in our DFT code, with a search for lower electronic states (160 atoms): 66 s on one H200.", "r²SCAN+rVV10 force constants by finite differences in our DFT code, 4 runs (158 to 160 atoms): 629 to 2,998 s each on 16 vCPUs (AMD EPYC).", "r²SCAN+rVV10 force constants by finite differences in our DFT code (2 atoms): 20 s on 8 vCPUs (AMD EPYC)."]}